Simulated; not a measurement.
{"formula": "Na3Np2TaN6", "space_group": "C2/m", "property": "relaxed structure and formation energy", "method": {"name": "r²SCAN", "program": "dft", "known_error": "On compounds of Pa to Cm in our tests, with or without rVV10, it missed over 50 measured formation enthalpies by 0.07 to 0.08 eV per atom and 147 volumes by 2.2% on average. Its competing phases and elements may have used any of our builds. Put on one zero, their energies agreed within 0.13 meV per atom in nine of ten, but about one magnetic run in fifty ended in another state."}, "notes": ["A learned potential took the relaxation's first steps, and DFT finished it. No distortion of lower symmetry was looked for, except any that an order of spins or orbitals brings, so the crystal may be unstable against one.", "The values with spin–orbit coupling rest on a further run, with no atom moved and the spins started along c. All the others leave it out. With Pa to Cm we haven't tested the coupling's effect on the formation energy against measurement, and it can differ much between functionals and between programs.", "In our tests the cohesive energies of 22 transition metals missed by 0.4 eV per atom on average, and a compound carries its elements' errors in proportion.", "In our tests the cohesive energies of Th to Cm missed by up to 1 eV per atom.", "A label such as Na1 counts that element's sites, in the structure's order.", "The formation energy is relative to bcc Na, α-Np, bcc Ta and N₂ molecules.", "Our list of phases has no other structure of this formula, so none was compared.", "A partly filled 5f shell has several states in r²SCAN, and a calculation can end in one that is up to 0.1 eV per atom above the lowest, with another gap and another ranking of the magnetic orders.", "The moments on neptunium are the spins alone, without the orbital moment, which opposes the spin and is usually as large or larger. The real moments on neptunium, and their order, may be quite different, or they may vanish.", "Neptunium has no stable isotope, so this crystal is radioactive.", "r²SCAN can choose the wrong magnetic order, or give one to a crystal that really has none."], "caution": "Some of these results are doubtful; see the notes after them.", "structure": {"cell": {"a": 5.858, "b": 10.004, "c": 5.98, "beta": 109.58}, "sites": [["Na", "2a", 0, 0, 0], ["Na", "4g", 0, 0.3383, 0], ["Np", "4h", 0, 0.1682, 0.5], ["Ta", "2d", 0, 0.5, 0.5], ["N", "4i", 0.2423, 0, 0.6857], ["N", "8j", 0.2185, 0.3389, 0.6902]], "relaxed_in": "r²SCAN", "before_relaxation": {"source": "a calculated one from the Alexandria database", "space_group": "C2/m", "cell": {"a": 5.805, "b": 10.058, "c": 6.015, "beta": 108.67}, "sites": [["Na", "2a", 0, 0, 0], ["Na", "4g", 0, 0.3385, 0], ["Np", "4h", 0, 0.1668, 0.5], ["Ta", "2d", 0, 0.5, 0.5], ["N", "4i", 0.24, 0, 0.6869], ["N", "8j", 0.223, 0.3391, 0.6874]]}}, "values": {"formation_energy_eV_per_atom": -1.111, "energy_above_hull_meV_per_atom": 32, "cohesive_energy_eV_per_atom": 5.16, "band_gap_eV": 0.18, "gap_is_direct": false, "least_direct_gap_eV": 0.32, "density_g_per_cm3": 8.13, "volume_Å3_per_atom": 13.76, "magnetic_order": "ferromagnetic", "kind_of_order_is_decided_in_this_method": false, "net_moment_μB_per_formula_unit": 4.0, "formation_energy_with_spin_orbit_eV_per_atom": -1.136, "band_gap_with_spin_orbit_eV": 0.18, "dimensions_of_bonding": 3, "is_polar": false, "nearest_neighbours_Å": {"Ta–N": 2.13, "Np–N": 2.21, "Na–N": 2.56}, "neighbours": {"Na1": "6 N (4 at 2.59 and 2 at 2.71 Å) [NaN₆ octahedron, angles 77 to 103°]", "Na2": "6 N (2 at 2.56, 2 at 2.58 and 2 at 2.69 Å) [NaN₆ octahedron, angles 77 to 102°]", "Np": "6 N (2 at 2.21, 2 at 2.24 and 2 at 2.30 Å), 3 Ta (1 at 3.32 and 2 at 3.38 Å) and 3 Np at 3.36 Å [NpN₆ octahedron, angles 77 to 100°]", "Ta": "6 N (4 at 2.13 and 2 at 2.15 Å) and 6 Np (2 at 3.32 and 4 at 3.38 Å) [TaN₆ octahedron, angles 82 to 98°]", "N1": "1 Ta at 2.15 Å, 2 Np at 2.24 Å and 3 Na (2 at 2.56 and 1 at 2.71 Å)", "N2": "1 Ta at 2.13 Å, 2 Np at 2.21 and 2.30 Å and 3 Na (1 at 2.58, 1 at 2.59 and 1 at 2.69 Å)"}, "shortest_distances_of_other_pairs_Å": {"Na–Na": 3.24, "Na–Ta": 3.4, "Na–Np": 3.41}, "lowest_mixture_of_other_formulas": [{"formula": "NaNpN2", "space_group": "C2/m", "share_of_atoms": 0.667, "formation_energy_eV_per_atom": -1.157, "structure_is_from": "OQMD"}, {"formula": "NaTaN2", "space_group": "R-3m", "share_of_atoms": 0.333, "formation_energy_eV_per_atom": -1.116, "structure_is_from": "the Materials Project"}], "energy_above_that_mixture_meV_per_atom": 32}, "notes_on_the_results": {"notes": ["The hull is built from a list of measured and predicted phases of these elements, in the same method. Most of those were relaxed by a learned potential and then loosely by DFT, which in a few left the potential's cell as it was. Where a further search of such a phase's structure and magnetic order ended lower and lowers the hull, that result counts.", "Through its 6 N, each Na shares edges with 6 Na, 4 Np and 2 Ta, and corners with 4 Np and 2 Ta. Through its 6 N, Np shares edges with 6 Na, 3 Np and 3 Ta, and corners with 6 Na. Through its 6 N, Ta shares edges with 6 Na and 6 Np, and corners with 6 Na.", "The magnetic order is undecided, since an order that lay near or below parallel spins in rougher runs has no final run on this structure.", "A distortion to a lower symmetry strains the crystal by up to 0.7% and shifts atoms by up to 0.08 Å, which is averaged out in the structure that is given. Before that averaging, half of Np has 6 N at 2.23 to 2.34 Å and half has 6 N at 2.13 to 2.31 Å.", "Both edges of the gap belong to the majority spin. Its gap is called direct or indirect in the zone of the magnetic cell, which is twice as large as the crystal's primitive cell and folds its bands. r²SCAN puts the filled 5f levels of neptunium too high and the empty ones too low, so the real gap may be much wider than r²SCAN's.", "Spin–orbit coupling changes the gap by at most a third, and on average narrows the direct gaps by under a third of the least one, so the bands are taken not to be inverted by it."]}, "run_times": {"relaxation_and_ground_state": ["The learned potential PET-OMat, first guess at the structure, which DFT may not use (12 atoms): 8 s on 4 vCPUs (AMD EPYC).", "r²SCAN single point, 2 runs (12 atoms): 46 s (294 k-points, light settings) and 4.1 min (4×4×4 k-mesh, spin-polarised) on 4 vCPUs (Intel Xeon).", "r²SCAN single point, 32 runs (spin-polarised): from 30 s (24 atoms, 147 k-points, light settings) to 25 min (24 atoms, 140 k-points) on 16 vCPUs, summing to 85 min.", "r²SCAN single point, 6 runs (48 atoms, spin-polarised): from 4.4 min (72 k-points, light settings) to 3.5 h (192 k-points) on 32 vCPUs (Intel Xeon), summing to 5.0 h.", "r²SCAN relaxation, 3 runs (spin-polarised): from 4.1 min (12 atoms, 5×5×5 k-mesh, 11 steps) to 5.9 min (24 atoms, 60 k-points, 10 steps) on 16 vCPUs (Intel Xeon), summing to 14 min.", "r²SCAN relaxation, 3 runs (48 atoms, spin-polarised): from 1.7 h (32 k-points, 17 steps) to 1.9 h (32 k-points, 24 steps) on 32 vCPUs (Intel Xeon), summing to 5.4 h.", "r²SCAN relaxation, with its SCF unconverged, 4 runs (48 atoms, spin-polarised): from 9.3 min (32 k-points) to 50 min (192 k-points) on 16 vCPUs (Intel Xeon), summing to 1.7 h.", "r²SCAN relaxation, unfinished (48 atoms, 32 k-points, spin-polarised): 5.0 h on 32 vCPUs (Intel Xeon).", "r²SCAN single point, with its SCF unconverged (48 atoms, 192 k-points, spin-polarised): 2.5 h on 16 vCPUs (Intel Xeon).", "r²SCAN single point with band energies, 5 runs (24 atoms, spin-polarised): from 5.8 min (48 k-points, bands at 20 k-points) to 31 min (140 k-points, bands at 75 k-points) on 16 vCPUs, summing to 96 min.", "r²SCAN+SOC single point with band energies, 2 runs (24 atoms, 48 k-points): 27 min (bands at 20 k-points) and 96 min (with a search for the band edges over many further k-points) on 16 vCPUs (Intel Xeon).", "Together these used 646 vCPU-hours."]}}